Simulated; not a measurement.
{"formula": "Mo2Pt", "space_group": "C2/m", "property": "optical response and colour of a metal", "method": {"name": "r²SCAN", "program": "dft", "known_error": "In our tests on 21 metals, its reflectance near 633 nm missed the measured one by 4 percentage points in the median, but by 19 to 28 in copper, TiN and AuAl₂, and in an earlier test by 38 in VN."}, "notes": ["The spectrum is that of independent particles, without local fields or spin–orbit coupling. The free electrons' damping isn't calculated, but taken as 0.1 eV. The transitions between bands are smeared by 0.1 eV, and their lifetimes, which would smooth peaks and dips, are left out.", "A reflectance is a flat surface's at normal incidence, and the colour is that of its mirror reflection in daylight. They and ε are means over polarisations. The film is free-standing and has that mean ε, and the sunlight is AM1.5G. The sphere is far smaller than the wavelength, and a value for a range is a mean over photon energy. The dip is the lowest clear local minimum from 390 to 750 nm, and its place is only rough.", "The lowest plasmon is taken as the first energy at which ε₁ rises through zero with an ε₂ under 2, or under 5 if that zero is sharp. The strongest peak of energy loss can lie far higher. Over 8 eV ε₁ often grazes zero, so the plasmon can be many eV wide, and another zero could have counted. Its energy hasn't been tested against measurement."], "values": {"unscreened_plasma_energy_of_free_electrons_eV": 4.58, "least_unscreened_plasma_energy_over_polarisations_eV": 3.69, "polarisation_of_plasmon_and_onset": "in the direction in which the crystal conducts best", "lowest_plasmon_eV": 12.39, "interband_onset_eV": null, "reflectance_percent": {"450 nm": 61, "550 nm": 63, "633 nm": 65, "650 nm": 65}, "permittivity_at_633_nm": {"ε1": -2.3, "ε2": 39}, "dip_in_reflectance": {"wavelength_nm": 410, "reflectance_percent": 59}, "interband_ε2": {"0.5 eV": 97, "0.75 eV": 78, "1 eV": 63, "1.25 eV": 51, "1.5 eV": 48, "2 eV": 38, "3 eV": 27, "5 eV": 12}, "plasmonic_quality_−ε1/ε2_at_633_nm": 0.06, "colour_CIELAB": {"L*": 84, "a*": 0, "b*": 2, "C*": 2}, "sunlight_absorbed_by_an_opaque_piece_percent": 34, "daylight_through_a_10_nm_film_percent": 11, "width_of_hyperbolic_range_eV": 0.0, "absorption_of_a_small_sphere_in_water_um2_per_um3": {"400 to 700 nm": 8.2, "700 to 1350 nm": 2.8}, "mean_interband_ε2_from_800_to_2500_nm": 65}, "structure": {"cell": {"a": 10.479, "b": 2.672, "c": 6.761, "beta": 103.3}, "sites": [["Mo", "4i", 0.1355, 0, 0.0205], ["Mo", "4i", 0.1913, 0, 0.6409], ["Pt", "4i", 0.4691, 0, 0.6923]], "relaxed_in": "r²SCAN", "starting_structure": "a calculated one from the Alexandria database"}, "ground_state": {"method": "r²SCAN", "program": "dft", "energy_above_hull_meV_per_atom": 94, "magnetic_order": "none"}, "notes_on_the_results": {"notes": ["The free electrons' plasma energy is 4.58 eV (5.7 along b, 4.1 at 18° from c and 3.7 at 31° from a). The plasmon is given for light polarised in the direction in which the crystal conducts best. That polarisation's ε₁ first rises through zero at 1.02 eV, but with an ε₂ of 53 that is too damped to count as a plasmon. The lowest zero that is sharp, or has little loss, is the plasmon at 12.39 eV.", "For light polarised in the direction in which the crystal conducts best, the ε₂ of the transitions between bands is already over 1 at 0.3 eV, the lowest energy that is looked at, so no onset is given. A clear window, in which it stays under 1 just above the plasmon, is looked for only where the plasmon lies under 5 eV.", "At 633 nm, by axis, ε is −7.5 + 36i at 32° from a, −4.0 + 44i along b and 4.5 + 38i at 45° from c. Depending on the polarisation, the reflectance runs from 62 to 67%, a contrast of 5 points.", "The absorption of a small sphere of it in water has no strong, clear peak between 0.5 and 5 eV, but rises to 38 μm² per μm³ by 5 eV. The sphere's plasmon needs ε₁ near −3.5 and a small ε₂.", "From 0.42 eV to 3.09 eV, ε₁ is negative for one polarisation and positive for another. But to count as hyperbolic it has to be larger in size than ε₂ in both, and no such range is 0.05 eV wide. Within that stretch it comes nearest at 0.68 eV, where ε is −38 + 79i along b and 17 + 80i at 39° from c."]}, "run_times": {"this_property": ["r²SCAN single point with independent-particle optics (6 atoms, 768 k-points, 384-point k-mesh for the optics, 107 bands, k·p interpolation between the k-points): 3.9 min on 4 vCPUs (Intel Xeon)."]}}